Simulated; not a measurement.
{"formula": "Rb2Cu3FeF12", "space_group": "C2/m", "property": "magnetic ground state among collinear orders", "method": {"name": "r²SCAN+U (U = 2.5 eV on Fe)", "program": "dft", "known_error": "On oxides and halides with a U in our tests, it told rightly whether a magnet has a net moment or is an antiferromagnet in 158 of 184, missed measured ordered moments by 0.3 μB on average, and gave an order to 10 of 11 that really have none. Its competing phases and elements may have used any of our builds. Put on one zero, their energies agreed within 0.13 meV per atom in nine of ten, but about one magnetic run in fifty ended in another state."}, "notes": ["The moments are spins alone, and a site's is that within a sphere whose radius is about 0.4 of its atom's shortest bond.", "A label such as Cu2 counts that element's sites, in the structure's order.", "The polarisation is averaged over about 0.1 eV."], "caution": "Some of these results are doubtful; see the notes after them.", "values": {"magnetic_order": "ferrimagnetic", "kind_of_order_is_decided_in_this_method": true, "net_moment_μB_per_formula_unit": 3.0, "magnetisation_T": 0.13, "site_moments_μB": {"Cu2": -1.0, "Cu1": 0.72, "Fe": 4.02, "F2": -0.11, "F4": -0.03, "F1": 0.1}, "spin_polarisation_at_fermi_level_percent": 100, "whole_band_gap_of_the_insulating_spin_eV": 1.45, "list_of_orders": [{"order": "the ground state's order (spins opposed in 2/3 of the Cu–Cu pairs at 3.55 Å, 2/3 of the Cu–Fe pairs at 3.67 Å and 2/3 of the Cu–Cu pairs at 6.15 Å)", "energy_meV_per_magnetic_atom": -35}, {"order": "Cu opposed to Fe (spins opposed in none of the Cu–Cu pairs at 3.55 Å, all of the Cu–Fe pairs at 3.67 Å and none of the Cu–Cu pairs at 6.15 Å)", "energy_meV_per_magnetic_atom": -34}, {"order": "spins opposed in 1/3 of the Cu–Cu pairs at 3.55 Å, 5/6 of the Cu–Fe pairs at 3.67 Å and 2/3 of the Cu–Cu pairs at 6.15 Å", "energy_meV_per_magnetic_atom": -30}, {"order": "parallel spins", "energy_meV_per_magnetic_atom": 0}]}, "structure": {"cell": {"a": 12.078, "b": 7.268, "c": 7.395, "beta": 124.58}, "sites": [["Rb", "4i", 0.3837, 0, 0.6548], ["Cu", "2a", 0, 0, 0], ["Cu", "4e", 0.25, 0.25, 0], ["Fe", "2c", 0, 0, 0.5], ["F", "4i", 0.0931, 0, 0.3624], ["F", "4i", 0.3229, 0, 0.0546], ["F", "8j", 0.1186, 0.1966, 0.6916], ["F", "8j", 0.1265, 0.1903, 0.0711]], "relaxed_in": "r²SCAN+U (U = 2.5 eV on Fe)", "starting_structure": "a guess, made by putting other elements into another crystal's structure, and relaxing or resizing it with learned potentials"}, "ground_state": {"method": "r²SCAN+U", "program": "dft", "energy_above_hull_meV_per_atom": 3}, "notes_on_the_results": {"notes": ["By their coarse meshes of k-points, the list's energies can be several meV off.", "The crystal's relaxation began in space group R-3m with 18 atoms in the primitive cell, and didn't keep that symmetry.", "Spins are opposed in all of the Cu1–Cu2 pairs at 3.52 Å and in none of the Cu2–Cu2 pairs at 3.63 Å. The pairs that F bridges at over 140° are Cu–F–Fe at 3.66 Å (141°), all opposed.", "This is the lowest state found from 14 collinear starts. The list's distances and energies, per Cu or Fe atom, are from rougher runs with fewer k-points, on the structure to which parallel spins first relaxed. With the two compared states relaxed and with the full k-points, this state lies 59 meV per Cu or Fe atom below parallel spins. The list leaves out further states, from −28 up.", "Parallel spins gain 9.2 meV per Cu or Fe atom on leaving the crystal's symmetry, under which the electrons share a degenerate level's orbitals equally. That comes from filling some of those orbitals rather than others, together with the distortion, and mostly from the filling if the atoms hardly move. The comparison of the orders allows for it.", "The electrons with a U may settle in several states, and this is the lowest that a search found in this cell.", "It is a half-metal, with its gap in the minority spin.", "The crystal comes out as a metal with its U, which suits insulators: a U favours moments, and an order of charges or orbitals that would open a gap can be missed."]}}